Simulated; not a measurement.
{"formula": "SrCa6La", "space_group": "C2/m", "property": "magnetic ground state among collinear orders", "method": {"name": "r²SCAN", "program": "dft", "known_error": "On metals with no moment on V to Ni or in an f shell in our tests, it told rightly whether a magnet has a net moment or is an antiferromagnet in 4 of 7, gave moments to 7 of 18 that have no magnetic order, and made weak magnets' moments several times too large. Its competing phases and elements may have used any of our builds. Put on one zero, their energies agreed within 0.13 meV per atom in nine of ten, but about one magnetic run in fifty ended in another state."}, "notes": ["The moments are spins alone, and a site's is that within a sphere whose radius is about 0.4 of its atom's shortest bond.", "A label such as Ca1 counts that element's sites, in the structure's order.", "r²SCAN can give a metal moments that are too large, or that the real one lacks, and can choose the wrong order."], "caution": "Some of these results are doubtful; see the notes after them.", "structure": {"cell": {"a": 12.597, "b": 5.692, "c": 11.073, "beta": 115.94}, "sites": [["Sr", "2a", 0, 0, 0], ["Ca", "4i", 0.2469, 0, 0.8649], ["Ca", "4i", 0.2527, 0, 0.3846], ["Ca", "4i", 0.4976, 0, 0.2587], ["La", "2c", 0, 0, 0.5]], "relaxed_in": "r²SCAN", "starting_structure": "a calculated one from the Alexandria database"}, "values": {"magnetic_order": "antiferromagnetic", "kind_of_order_is_decided_in_this_method": true, "net_moment_μB_per_formula_unit": 0.0, "site_moments_μB": {"Sr": [0.07, -0.07], "Ca1": [0.05, -0.05], "Ca2": [0.06, -0.06], "La": [0.99, -0.99]}}, "ground_state": {"method": "r²SCAN", "program": "dft", "energy_above_hull_meV_per_atom": 45}, "notes_on_the_results": {"notes": ["By their coarse meshes of k-points, the list's energies can be several meV off.", "Spins are opposed in all of the La–La pairs at 5.69 Å and in half at 6.91 Å. The spins form alternating (110) layers, 5.1 Å apart.", "This is the lowest state found from 12 collinear starts. The list's distances and energies, per La, are from rougher runs with fewer k-points, on one structure close to the final one. With the two compared states relaxed and with the full k-points, this state lies 69 meV per La below parallel spins.", "In its magnetic order, a distortion strains the crystal by up to 0.4% and shifts atoms by up to 0.02 Å, which is averaged out in the structure that is given."]}}